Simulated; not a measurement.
{"step": "TiI4* + Si* → TiI3* + SiI*", "face": "Ti₅Si₃(0001)", "about": "Part of a network of reactions for the thermal atomic layer deposition of Ti5Si3 on itself. The slab was cut from the crystal at rev-vdW-DF2's lattice (a = 7.444, c = 5.105 Å), and is 7.7 Å thick, with its lowest 53% of atoms held and Si and Ti outermost. In rev-vdW-DF2 it had the lowest surface energy of 13 endings of 3 low-index faces that aren't polar, each in its smallest cell, at chemical potentials midway between those of the film's equilibria with its two neighbouring solids. It's a magnet in rev-vdW-DF2, with up to 0.3 μB on an atom, and the learned potentials that proposed its structures take no spin. In rev-vdW-DF2's tests of this slab with Cl, CO and an adatom, a finer k-mesh than the energies' moved an energy of adsorption by up to 0.005 eV (0.2%), and more held layers by 0.08 eV (3.8%), where the percentages are of those energies' mean size. The moments lie in the slab's held underside, and the calculated crystal has none. They vary by a few μB a cell with the method and the k-mesh, at little cost in energy. r²SCAN+rVV10 would make the clean slab a stronger magnet, and 10 meV an atom lower than without spin, but that state isn't used.", "method": "Plane-wave PAW DFT in our DFT code. rev-vdW-DF2 made the structures and vibrations, from starts that learned potentials proposed, and r²SCAN+rVV10, optB88-vdW and RPBE are single points on those structures. optB88-vdW is close kin to rev-vdW-DF2, so their agreement shows little, and RPBE has no dispersion, so it binds large fragments too weakly. A star marks what is adsorbed. Each fragment is alone in its cell on a clean face, where a film that grows is crowded and rough. Energies are electronic, with no zero-point energy unless they say so. The slab is Ti54Si36, with its lowest 48 atoms held, in a cell of 1.44 nm² by 25 Å, with a dipole correction. Its k-mesh is 2×2 shifted for structures and 3×3 shifted for energies, which are extrapolated from a Gaussian smearing of 0.2 eV. Each energy had a search for lower electronic states. rev-vdW-DF2's also tested for a magnet, and the other methods have spin only where it found one. Wavenumbers are with the slab held still, so by the reduced mass the stretch of a bond to one of its atoms is too low, by up to about half where that atom is much the lighter. Reactants and products are each at their lowest found, and apart, from runs that aren't among those timed here. For a metal complex that any cycle doses, a whole silane, H2, O2, O3 and N2O, that is only among the forms in which it lands from the gas. Atoms count as bonded within 1.22 times the sum of their covalent radii plus 0.1 Å, and hollows of different stacking aren't told apart.", "search": "The learned potential PET-MAD began 18 scans and 40 guesses with the bonds half made, and refined the lowest, which it also tried at 24 other places. Another learned potential climbed from 32 copies of the lowest tops. DFT tried 1 of the lowest paths, and a lower one may exist. Moves between sites and conformers are taken to be faster than the step. One calculator jumped between all these structures, which is the likely cause of any warning on its trajectory's energy.", "known_errors": ["Against 15 barriers of small molecules on Ru, Rh, Ir and NiAl, derived from measurements (three are those of functionals that match molecular beams, one of them RPBE), the mean absolute error was 0.41 eV (46% of the mean size) in rev-vdW-DF2, 0.50 (55%) in r²SCAN+rVV10, 0.35 (39%) in optB88-vdW and 0.16 (18%) in RPBE. On average rev-vdW-DF2 put the 7 from the gas 0.56 eV (77%) too low, the 5 splittings on the surface 0.29 eV (31%) too low and the 3 recombinations 0.28 eV (22%) too high. In rev-vdW-DF2, 29 differences between them of over 0.2 eV (0.87 on average) were 58% off, and 86% had the right sign. So rev-vdW-DF2 missed our pass mark (0.2 eV and 25%, with differences under 50% off and 85% right in sign). RPBE met it. Trends between faces are barely tested. No measured case had a halogen, a precursor or a large ligand, or was on Mo or a silicide.", "In all 26 whole reactions that were checked against tabulated enthalpies (of metal halides, carbonyls and RuO₄), all four methods put the way from the gaseous precursor to the film too far uphill, by a mean 1.6 to 1.9 eV a molecule (47% to 57% of the mean size). Their spread doesn't show this error, and how it's shared among the steps is unknown.", "A random 162 steps were searched again on PET-MAD alone, about three times as hard and from another seed. In rev-vdW-DF2 its top was over 0.1 eV lower (about 14% of a typical barrier) in 24, and that much higher in 11. Only 10 of the lower ones were converged saddles that lead to the products, and those were at most 0.5 eV lower.", "As a test of the program alone, VASP made r²SCAN+rVV10 single points on the same structures for 1099 steps of smaller fragments without spin. Its barriers differed from our DFT code's by a mean 0.004 eV (0.6% of their mean size), and by at most 0.03."], "outcome": "On the lowest proposed path DFT couldn't converge this step's saddle, so the barrier is only an estimate, which may be too high or too low. The top is no stationary point: DFT relaxed it with its reacting coordinates held where PET-MAD's path was highest, and with springs on any other bond within the adsorbate that was about to part. ", "reaction_energy_eV": {"rev-vdW-DF2": -0.79, "r²SCAN+rVV10": -0.81, "optB88-vdW": -0.76, "RPBE": -1.14, "range": "0.38 eV, 43% of their mean size (0.05 eV without RPBE)", "signs": "agree"}, "in_rev-vdW-DF2": {"apart": {"TiI4*": "Ti to 1 Si and 2 Ti; I to 1 Ti (×3); I to 3 Ti", "Si*": "Si to 1 Si and 3 Ti", "TiI3*": "Ti to 3 Si and 4 Ti; I to 1 Ti (×3)", "SiI*": "Si to 1 Si and 3 Ti; I to 1 Ti"}, "at_the_top": {"bonds_to_the_slab_Å": {"Ti1–Si(s)": [2.54], "Ti1–Ti(s)": [2.96, 2.96], "I2–Ti(s)": [2.91], "I3–Ti(s)": [2.91], "I4–Ti(s)": [2.74], "I5–Ti(s)": [2.92], "Si6–Ti(s)": [2.43, 2.43, 2.85], "Si6–Si(s)": [2.49]}, "own_bonds_Å": {"Ti1–I2": 2.69, "Ti1–I3": 2.69, "Ti1–I4": 3.06, "Ti1–I5": 2.82}, "bader_charge_e": -1.51, "bader_charges_e": {"Ti1": 1.21, "I2": -0.5, "I3": -0.5, "I4": -0.52, "I5": -0.52, "Si6": -0.7}, "work_function_eV": {"clean": 4.54, "with_it": 4.76}, "d_band_centre_of_the_bonded_atoms_when_clean_eV": 0.95, "moment_of_the_cell_μB": {"clean": 2.07, "with_it": 1.54}, "largest_move_of_a_slab_atom_Å": 0.33, "wavenumbers_cm-1": "13 24 33 53 57 68 77 79 80 85 104 117 157 172 211 264 265 291", "structure_Å": "Ti1 0.00 0.00 2.25; I2 0.94 2.48 2.73; I3 -1.68 -2.05 2.73; I4 -2.64 1.51 2.61; I5 2.40 -1.37 2.81; Si6 5.46 -3.15 1.55; Ti(s) -1.62 -1.05 0.00; Ti(s) 0.11 1.93 0.00; Si(s) 0.87 -0.50 -0.08; Ti(s) -3.14 1.81 -0.07; Ti(s) 3.34 -1.92 0.10; Ti(s) 4.74 -4.73 -0.15; Ti(s) 6.47 -1.74 -0.15; Si(s) 7.25 -4.18 0.16"}}, "doubts": ["Some of these results are doubtful; see the notes after them."], "notes_on_the_results": {"doubts": ["TiI4* has no spin in r²SCAN+rVV10, which would make the slab a stronger magnet. Its energy includes rev-vdW-DF2's change with spin less the clean slab's, of -0.01 eV.", "TiI4* had the program's warning on its electronic state: unconfirmed state.", "Si* has no spin in r²SCAN+rVV10, which would make the slab a stronger magnet. Its energy includes rev-vdW-DF2's change with spin less the clean slab's, of -0.01 eV.", "Si* had the program's warning on its electronic state: unconfirmed state.", "TiI3* has no spin in r²SCAN+rVV10, which would make the slab a stronger magnet. Its energy includes rev-vdW-DF2's change with spin less the clean slab's, of -0.06 eV.", "SiI* has no spin in r²SCAN+rVV10, which would make the slab a stronger magnet. Its energy includes rev-vdW-DF2's change with spin less the clean slab's, of -0.01 eV.", "SiI* had the program's warning on its electronic state: unconfirmed state.", "The top has no spin in r²SCAN+rVV10, which would make the slab a stronger magnet. Its energy includes rev-vdW-DF2's change with spin less the clean slab's, of -0.03 eV."]}, "run_times": ["a search for a fragment's poses with the learned potential PET-MAD (95 atoms): 1,483 s on 16 vCPUs (Intel Xeon).", "a search for a step's saddles with the learned potential PET-MAD (96 atoms): 3,163 s on 16 vCPUs (Intel Xeon).", "rev-vdW-DF2 search for a saddle and its ends in our DFT code, with the learned potential PET-MAD choosing the steps (96 atoms): 12,678 s on 16 vCPUs (Intel Xeon).", "rev-vdW-DF2 relaxation of a slab in our DFT code (90 atoms): 360 s on 16 vCPUs (AMD EPYC).", "rev-vdW-DF2 single point on a slab in our DFT code, with a search for lower electronic states, 5 runs (90 to 96 atoms): 38 to 9,352 s each on 16 vCPUs (AMD EPYC, Intel Xeon).", "r²SCAN+rVV10 single point on a slab in our DFT code, with a search for lower electronic states, 2 runs (90 to 96 atoms): 300 to 334 s each on 16 vCPUs (AMD EPYC, Intel Xeon).", "optB88-vdW single point on a slab in our DFT code, with a search for lower electronic states, 2 runs (90 to 96 atoms): 594 to 889 s each on 16 vCPUs (AMD EPYC).", "RPBE single point on a slab in our DFT code, with a search for lower electronic states, 2 runs (90 to 96 atoms): 853 to 1,175 s each on 16 vCPUs (AMD EPYC, Intel Xeon).", "searches for saddles and their ends with a learned potential, and not DFT (96 atoms): 9 s on one shared H100.", "rev-vdW-DF2 force constants of an adsorbate by finite differences in our DFT code (96 atoms): 1,633 s on 16 vCPUs (AMD EPYC)."]}